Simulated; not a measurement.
{"formula": "GeCl2", "space_group": "C2/c", "property": "electric field gradients and quadrupole couplings", "method": {"name": "r²SCAN+rVV10", "program": "dft", "known_error": "In our tests on 74 crystals, 83 quadrupole couplings of various elements lay typically 10% from the measured ones, and within 25% four times in five, though small ones can be far off."}, "notes": ["The gradients are for atoms at rest. Vzz is the tensor's principal value of largest size. A coupling is the size of eQVzz/h, for the isotope's tabulated quadrupole moment Q (Stone, IAEA, INDC(NDS)-0833, 2021).", "The remaining notes are on the crystal's structure and ground state.", "The gap of a halide in r²SCAN+rVV10 is typically 25 to 35% too narrow, by our tests."], "caution": "Some of these results are doubtful; see the notes after them.", "values": {"sites": {"Ge": {"Vzz_1e21_V_per_m2": 10.6, "asymmetry": 0.99, "isotope": "73Ge", "quadrupole_coupling_size_MHz": 50.1, "highest_NQR_line_MHz": 7.65}, "Cl": {"Vzz_1e21_V_per_m2": 12.9, "asymmetry": 0.87, "Vzz_axis": "towards a neighbouring Ge", "isotope": "35Cl", "quadrupole_coupling_size_MHz": 25.5, "highest_NQR_line_MHz": 14.3}}}, "structure": {"cell": {"a": 8.609, "b": 7.714, "c": 6.506, "beta": 133.04}, "sites": [["Ge", "4e", 0, 0.1182, 0.25], ["Cl", "8f", 0.2294, 0.0793, 0.8029]], "relaxed_in": "r²SCAN+rVV10", "starting_structure": "a calculated one from the Open Quantum Materials Database"}, "ground_state": {"method": "r²SCAN+rVV10", "program": "dft", "energy_above_hull_meV_per_atom": 46, "magnetic_order": "none"}, "notes_on_the_results": {"notes": ["By Löwdin's projections, Cl's p orbital along the axis of Vzz holds 1.61 electrons, and the two across it 1.86 each on average. These counts move charge from anions to cations, so they compare only between sites with like neighbours, and to about 0.03 electron. In our tests such counts followed large changes of a gradient, but not always those of about 10%.", "Where the asymmetry is near 1, Vzz's sign and axis say little.", "The remaining notes are on the crystal's structure and ground state.", "The crystal's relaxation moved far from the starting structure.", "Another structure of this formula, one from our own calculations in space group Pnma, lies 18 meV per atom below the crystal."]}, "run_times": {"this_property": ["r²SCAN+rVV10 single point with electric field gradients (6 atoms, 252 k-points): 11 s on 4 vCPUs (Intel Xeon).", "r²SCAN+rVV10 single point (6 atoms, 252 k-points): 28 s on 4 vCPUs (Intel Xeon).", "Together these used 2.6 vCPU-minutes."]}}